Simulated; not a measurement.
{"formula": "RbAgH2Br4", "space_group": "I222", "property": "Bader charges", "method": {"name": "r²SCAN+rVV10, with Bader's analysis of the density", "program": "our DFT code", "known_error": "In our tests on over 100 crystals, our DFT code's and VASP's mean charges of an element differed by 0.01 e in the median, and by about 0.3 e at most, in perchlorates, where our DFT code's match a calculation with all the electrons."}, "notes": ["A Bader charge is not an oxidation state: in a salt it's usually smaller, and in an alloy it also counts how the atoms share the space.", "Our own script averages the atoms' charges, and gives any maximum of the density on a bond between two like atoms of a non-metal or metalloid to those atoms.", "The remaining notes are on the crystal's structure and ground state.", "r²SCAN+rVV10 puts Cu's and Ag's filled d levels too high, so such a compound's gap is typically 1 to 2 eV too narrow, and can close."], "values": {"mean_charges_e": {"Rb": 0.85, "Ag": 0.49, "H": 0.29, "Br": -0.48}, "mean_basin_volumes_Å3": {"Rb": 27.5, "Ag": 24.1, "H": 3.7, "Br": 36.5}}, "structure": {"cell": {"a": 6.295, "b": 7.946, "c": 8.5}, "sites": [["Rb", "2a", 0, 0, 0], ["Ag", "2c", 0, 0, 0.5], ["H", "4j", 0, 0.5, 0.1803], ["Br", "8k", 0.2014, 0.3563, 0.8109]], "relaxed_in": "r²SCAN+rVV10", "starting_structure": "a calculated one from the Alexandria database"}, "ground_state": {"method": "r²SCAN+rVV10", "program": "our DFT code", "energy_above_hull_meV_per_atom": 24, "magnetic_order": "none"}, "notes_on_the_results": {"notes": ["The basins leave out 4% of the cell, where the density is under 0.001 electrons per bohr³."]}, "run_times": {"this_property": ["Our DFT code, r²SCAN+rVV10 single point with Bader charges (8 atoms, 192 k-points): 22 s on 4 vCPUs (Intel Xeon)."]}}